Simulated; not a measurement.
{"formula": "BaGa2O4", "space_group": "P6_322", "property": "relaxed structure and formation energy", "method": {"name": "r²SCAN", "program": "dft", "known_error": "On oxides and halides in our tests, it missed measured formation enthalpies by 0.07 eV per atom and volumes by 1% on average. Its competing phases and elements may have used any of our builds. Put on one zero, their energies agreed within 0.13 meV per atom in nine of ten, but about one magnetic run in fifty ended in another state."}, "notes": ["The hull is built from a list of measured and predicted phases of these elements, in the same method. Most of those were relaxed by a learned potential and then loosely by DFT, which in a few left the potential's cell as it was.", "A label such as O1 counts that element's sites, in the structure's order.", "The formation energy is relative to bcc Ba, α-Ga and O₂ molecules.", "The gap in r²SCAN is typically 20 to 30% too narrow, by our tests."], "caution": "Some of these results are doubtful; see the notes after them.", "structure": {"cell": {"a": 5.311, "c": 9.127}, "sites": [["Ba", "2b", 0, 0, 0.25], ["Ga", "4f", "1/3", "2/3", 0.0502], ["O", "2c", "1/3", "2/3", 0.25], ["O", "6g", 0.3314, 0, 0]], "relaxed_in": "r²SCAN", "before_relaxation": {"source": "a calculated one from the Open Quantum Materials Database", "space_group": "P6_322", "cell": {"a": 5.326, "c": 9.11}, "sites": [["Ba", "2b", 0, 0, 0.25], ["Ga", "4f", "1/3", "2/3", 0.049], ["O", "2c", "1/3", "2/3", 0.25], ["O", "6g", 0.3281, 0, 0]]}}, "values": {"formation_energy_eV_per_atom": -2.425, "energy_above_hull_meV_per_atom": 29, "cohesive_energy_eV_per_atom": 5.15, "band_gap_eV": 3.72, "gap_is_direct": true, "least_direct_gap_eV": 3.72, "density_g_per_cm3": 5.08, "volume_Å3_per_atom": 15.92, "magnetic_order": "none", "dimensions_of_bonding": 3, "is_polar": false, "nearest_neighbours_Å": {"Ga–O": 1.82, "Ba–O": 2.88}, "neighbours": {"Ba": "9 O (6 at 2.88 and 3 at 3.07 Å)", "Ga": "4 O (1 at 1.82 and 3 at 1.83 Å) [GaO₄ tetrahedron, angles 104 to 114°]", "O1": "2 Ga at 1.82 Å (180° apart) and 3 Ba at 3.07 Å", "O2": "2 Ga at 1.83 Å (122° apart) and 2 Ba at 2.88 Å"}, "shortest_distances_of_other_pairs_Å": {"Ga–Ga": 3.2, "Ba–Ga": 3.57}, "lowest_mixture_of_other_formulas": [{"formula": "Ba2Ga6O11", "space_group": "Pnnm", "share_of_atoms": 0.543, "formation_energy_eV_per_atom": -2.368, "structure_is_from": "the Materials Project"}, {"formula": "Ba3Ga4O9", "space_group": "P-1", "share_of_atoms": 0.457, "formation_energy_eV_per_atom": -2.528, "structure_is_from": "the Materials Project"}], "energy_above_that_mixture_meV_per_atom": 16}, "notes_on_the_results": {"notes": ["A learned potential took the relaxation's first steps, and DFT finished it. Its relaxation looked for no distortion of lower symmetry, except any that an order of spins or orbitals brings. A separate calculation of its harmonic phonons, in the same method, gave an imaginary mode. That may mean that the crystal would distort at 0 K. These values are for the structure as given.", "Through its 9 O, Ba shares faces with 2 Ba, edges with 6 Ga, and corners with 6 Ba and 6 Ga. Through its 4 O, Ga shares edges with 3 Ba, and corners with 3 Ba and 4 Ga (Ga–O–Ga 122 to 180°).", "The crystal lies 29 meV per atom above another structure of this formula, one built by analogy with a form of BaFe₂O₄, in space group Cmc2_1. That structure has a formation energy of −2.454 eV per atom and 15.3 Å³ per atom, and is listed with 28 atoms in its primitive cell. On its own mesh of k-points, that structure's gap is 3.9 eV in r²SCAN.", "The relaxed crystal is itself among the listed phases, one built by analogy with a form of BaAl₂O₄.", "No moments survive from a start with parallel spins.", "The band gap is direct, at Γ."]}, "run_times": {"relaxation_and_ground_state": ["The learned potential PET-MAD, first guess at the structure, which DFT may not use (14 atoms): 10 s on 4 vCPUs (Intel Xeon).", "r²SCAN single point, 2 runs (14 atoms): 19 s (196 k-points) and 20 s (75 k-points, spin-polarised) on 4 vCPUs (AMD EPYC).", "r²SCAN relaxation (14 atoms, 75 k-points, 5 steps): 15 s on 4 vCPUs (AMD EPYC).", "r²SCAN single point with band energies, 2 runs (14 atoms, 75 k-points): 10 s (bands at 13 k-points) and 23 s (bands at 48 k-points) on 4 vCPUs (AMD EPYC).", "Together these used 6.5 vCPU-minutes."]}}